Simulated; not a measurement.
{"formula": "RbAgNb4P2S20", "space_group": "P1", "property": "relaxed structure and formation energy", "method": {"name": "r²SCAN+rVV10", "program": "dft"}, "notes": ["The hull is built from a list of measured and predicted phases of these elements, in the same method. Most of those were relaxed by a learned potential and then loosely by DFT, which in a few left the potential's cell as it was.", "In our tests the cohesive energies of 22 transition metals missed by 0.4 eV per atom on average, and a compound carries its elements' errors in proportion.", "A label such as Nb1 counts that element's sites, in the structure's order.", "Our list of phases has no other structure of this formula, so none was compared.", "r²SCAN+rVV10 puts Cu's and Ag's filled d levels too high, so such a compound's gap is typically 0.6 to 1.1 eV too narrow, and can close."], "values": {"formation_energy_eV_per_atom": -0.769, "energy_above_hull_meV_per_atom": 0, "cohesive_energy_eV_per_atom": 4.33, "band_gap_eV": 1.53, "gap_is_direct": false, "least_direct_gap_eV": 1.65, "density_g_per_cm3": 3.3, "volume_Å3_per_atom": 22.77, "magnetic_order": "none", "dimensions_of_bonding": 3, "is_polar": true, "nearest_neighbours_Å": {"P–S": 2.0, "S–S": 2.03, "Ag–S": 2.47, "Nb–S": 2.49, "Rb–S": 3.37}, "neighbours": {"Rb": "10 S at 3.37 to 4.08 Å [2 more S at 4.44 to 4.55 Å]", "Ag": "6 S (2 at 2.47 and 4 at 3.02 to 3.33 Å, the nearest two 178° apart) [2 more S at 3.44 to 3.47 Å]", "Nb1, Nb2, Nb3 and Nb4": "8 S at 2.49 to 2.63 Å and 1 Nb at 2.86 to 2.88 Å", "P1 and P2": "4 S at 2.00 to 2.09 Å", "S1": "1 P at 2.00 Å and 1 Ag at 2.47 Å (P–S–Ag 90°)", "S2, S13, S16 and S19": "1 S at 2.04 to 2.05 Å and 2 Nb at 2.50 to 2.59 Å", "S3, S5, S6, S8, S15 and S18": "1 S at 2.03 to 2.05 Å, 2 Nb at 2.49 to 2.60 Å and 1 Rb at 3.37 to 3.71 Å", "S4 and S17": "1 P at 2.08 to 2.09 Å and 2 Nb at 2.62 to 2.63 Å", "S7 and S14": "1 S at 2.04 Å, 2 Nb at 2.49 to 2.50 Å and 1 Ag at 3.02 to 3.07 Å", "S9": "1 P at 2.05 Å, 1 Nb at 2.59 Å (P–S–Nb 90°) and 1 Rb at 4.08 Å", "S10 and S11": "1 P at 2.04 to 2.05 Å, 1 Nb at 2.59 Å (P–S–Nb 90 to 91°) and 1 Ag at 3.19 to 3.33 Å", "S12": "1 P at 2.06 Å, 1 Nb at 2.60 Å (P–S–Nb 90°) and 2 Rb at 3.46 and 3.84 Å", "S20": "1 P at 2.00 Å, 1 Ag at 2.47 Å (P–S–Ag 93°) and 1 Rb at 3.47 Å"}, "shortest_distances_of_other_pairs_Å": {"Ag–P": 3.18, "Rb–P": 4.2}, "lowest_mixture_of_other_formulas": [{"formula": "AgNb2PS10", "space_group": "C2/c", "share_of_atoms": 0.5, "formation_energy_eV_per_atom": -0.661, "structure_is_from": "the Materials Project"}, {"formula": "RbNb2PS10", "space_group": "Pc", "share_of_atoms": 0.5, "formation_energy_eV_per_atom": -0.869, "structure_is_from": "the Materials Project"}], "energy_above_that_mixture_meV_per_atom": -4}, "structure": {"cell": {"a": 7.062, "b": 7.185, "c": 12.929, "alpha": 89.43, "beta": 76.33, "gamma": 89.38}, "sites": [["Rb", "1a", 0.0035, -0.0021, -0.0023], ["Ag", "1a", 0.9506, 0.9999, 0.5569], ["Nb", "1a", 0.4399, 0.4335, 0.6654], ["Nb", "1a", 0.4416, 0.4278, 0.9576], ["Nb", "1a", 0.4465, 0.5634, 0.1658], ["Nb", "1a", 0.4469, 0.5677, 0.4555], ["P", "1a", 0.2319, 0.8896, 0.3352], ["P", "1a", 0.6544, 0.1087, 0.7818], ["S", "1a", -0.0105, 0.0448, 0.3637], ["S", "1a", 0.1574, 0.5847, 0.6103], ["S", "1a", 0.1612, 0.5798, 0.0838], ["S", "1a", 0.182, 0.6035, 0.3442], ["S", "1a", 0.1855, 0.3885, 0.844], ["S", "1a", 0.2195, 0.3183, 0.13], ["S", "1a", 0.2228, 0.3235, 0.552], ["S", "1a", 0.314, 0.6442, 0.8291], ["S", "1a", 0.3939, 0.9208, 0.1816], ["S", "1a", 0.3978, 0.924, 0.4437], ["S", "1a", 0.4849, 0.0759, 0.6758], ["S", "1a", 0.501, 0.0705, 0.9369], ["S", "1a", 0.5749, 0.3533, 0.2957], ["S", "1a", 0.6634, 0.6785, 0.5694], ["S", "1a", 0.67, 0.6679, 0.9933], ["S", "1a", 0.7012, 0.6104, 0.277], ["S", "1a", 0.7052, 0.3935, 0.777], ["S", "1a", 0.7253, 0.4067, 0.0411], ["S", "1a", 0.7295, 0.4171, 0.5115], ["S", "1a", 0.8974, 0.9524, 0.7507]], "relaxed_in": "r²SCAN+rVV10", "before_relaxation": {"source": "a calculated one from the Materials Project", "space_group": "P1", "cell": {"a": 7.408, "b": 7.538, "c": 13.038, "alpha": 89.47, "beta": 76.53, "gamma": 87.91}, "sites": [["Rb", "1a", 0, 0, 0], ["Ag", "1a", 0.9468, 0.998, 0.5595], ["Nb", "1a", 0.4417, 0.4316, 0.6652], ["Nb", "1a", 0.4429, 0.4298, 0.957], ["Nb", "1a", 0.4435, 0.5657, 0.1662], ["Nb", "1a", 0.4455, 0.5656, 0.4554], ["P", "1a", 0.2347, 0.8807, 0.3378], ["P", "1a", 0.6503, 0.117, 0.7827], ["S", "1a", 0.0016, 0.0352, 0.368], ["S", "1a", 0.1671, 0.5768, 0.6096], ["S", "1a", 0.1692, 0.578, 0.0828], ["S", "1a", 0.1918, 0.6066, 0.3437], ["S", "1a", 0.1985, 0.3903, 0.8432], ["S", "1a", 0.2321, 0.3291, 0.1291], ["S", "1a", 0.2372, 0.3285, 0.5494], ["S", "1a", 0.3158, 0.6334, 0.828], ["S", "1a", 0.3833, 0.9092, 0.1841], ["S", "1a", 0.393, 0.9074, 0.4463], ["S", "1a", 0.492, 0.0887, 0.6752], ["S", "1a", 0.5063, 0.0857, 0.9376], ["S", "1a", 0.5724, 0.3636, 0.2945], ["S", "1a", 0.6507, 0.6677, 0.5712], ["S", "1a", 0.6544, 0.6643, 0.994], ["S", "1a", 0.688, 0.6076, 0.2777], ["S", "1a", 0.6946, 0.3899, 0.7781], ["S", "1a", 0.7162, 0.4157, 0.0412], ["S", "1a", 0.7201, 0.4192, 0.5114], ["S", "1a", 0.8841, 0.9613, 0.7517]]}}, "notes_on_the_results": {"notes": ["DFT reaches this structure both by itself and after a learned potential has taken the relaxation's first steps. No distortion of lower symmetry was looked for, except any that an order of spins or orbitals brings, so the crystal may be unstable against one.", "Through its 6 S, Ag shares edges with 2 P, and corners with 6 Nb. Through their 8 S, Nb1 and Nb4 each share faces with 2 Nb, an edge with 1 P, and corners with 3 Ag. Through their 8 S, Nb2 and Nb3 each share faces with 2 Nb, and an edge with 1 P. Through its 4 S, each P shares edges with 1 Ag and 2 Nb. That count leaves out Rb.", "The formation energy is relative to bcc Rb, fcc Ag, bcc Nb, black P (measured enthalpies usually start from red P or else from white P, which lies higher) and orthorhombic S₈.", "No moments survive from a start with parallel spins.", "The band gap is indirect, from the zone-boundary point k = (0.5, 0, 0.5) to the zone-boundary point k = (0, 0.5, 0). The least direct gap lies at the zone-boundary point k = (0.5, 0.5, 0). Here k is in the reciprocal axes of the conventional cell."], "on_the_method": {"known_error": "On compounds with a large volume per atom in our tests, it missed measured formation enthalpies by 0.06 eV per atom and volumes by 1.7% on average. Its competing phases and elements may have used any of our builds. Put on one zero, their energies agreed within 0.13 meV per atom in nine of ten, but about one magnetic run in fifty ended in another state."}}, "run_times": {"relaxation_and_ground_state": ["The learned potential PET-MAD, first guess at the structure, which DFT may not use (28 atoms): 27 s on 4 vCPUs (AMD EPYC).", "r²SCAN+rVV10 single point, 3 runs (28 atoms): from 22 s (12 k-points, spin-polarised) to 44 s (72 k-points) on 16 vCPUs (Intel Xeon), summing to 94 s.", "r²SCAN+rVV10 relaxation, 3 runs (28 atoms): from 8 s (12 k-points, 2 steps) to 31 s (18 k-points, 7 steps) on 16 vCPUs (Intel Xeon), summing to 64 s.", "r²SCAN+rVV10 single point with band energies, 2 runs (28 atoms, 16 k-points): 48 s (bands at 75 k-points) and 50 s (bands at 96 k-points) on 16 vCPUs (Intel Xeon).", "Together these used 70 vCPU-minutes."]}}